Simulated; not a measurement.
{"title": "Selective deposition: H₂ [hydrogen] on what WF₆ [tungsten hexafluoride] leaves on amorphous SiO₂ with 4.1 OH per nm²", "notation": "A star marks what is bound to the surface. Where an atom is called the face's, it may be the fragment's.", "series": [{"series": "Selective deposition: H₂ [hydrogen] on what WF₆ [tungsten hexafluoride] leaves on each surface", "what_changes": "the surface"}, {"series": "Selective deposition: H₂ [hydrogen] on what each precursor leaves on amorphous SiO₂ with 4.1 OH per nm²", "what_changes": "the precursor"}, {"series": "Selective deposition: each co-reactant on what WF₆ [tungsten hexafluoride] leaves on amorphous SiO₂ with 4.1 OH per nm²", "what_changes": "the co-reactant"}], "method": {"slab": "The slab was cut from a glass that the learned potential PET-MAD-S 1.6 quenched from the melt, and that r²SCAN+rVV10 relaxed to zero stress. Its lower part is held, and the cut bonds there are capped with H or OH. That potential chose which silanols to condense, and annealed the top, and r²SCAN+rVV10 then chose among several forms. It carries the product of the fastest first reaction that was found, O–H* + WF₆ → O–WF₅* + HF. For this record DFT relaxed all but the 34 held atoms of the slab's 106 (WSi₂₉H₁₁O₆₀F₅), in a periodic cell of 12.05 by 12.04 Å at 91° (1.45 nm²) that is 30 Å high.", "dft": "Plane-wave PAW DFT, with a cutoff of 570 eV (around which the plane waves fade out), the Γ point alone, Gaussian smearing of 0.01 eV and a dipole correction. Each gas is one molecule in a box, at the same cutoff. Structures were converged on r²SCAN+rVV10's own forces, to 0.03 eV/Å unless a doubt says otherwise, by our optimiser, in which a learned potential only chooses the next point. Each energy is then a single point with a search for lower electronic states, magnetic ones included. The values in HSE06-D3(BJ), optB88-vdW, rev-vdW-DF2 and ωB97M-V are such single points on r²SCAN+rVV10's structures, and not those methods' own minima or saddles.", "search_for_poses": "The bound state is the lowest unreacted one that the searches for reactions met, so only places near the reacting sites were tried.", "search_for_reactions": "The sorts of reaction were chosen by rule, from the molecule's groups and the face's sites. Each was searched with the potential PET-MAD (PET-MAD-S 1.6, learned from r²SCAN without spin), with D3(BJ) added, from many docked starts at a few sites of each kind, by climbing from half-made bonds and by driving them. A second search with a learned potential proposed further paths. DFT followed the likeliest paths of the likeliest sorts, going by their tops and by how firmly their products are held. A product is its own path's, and a lower one may lie at another site. A saddle has a negative curvature in DFT, and was followed down on both sides. No barrier was searched for between the gas, the bound state and a path's own start. A lower path, or another reaction altogether, may exist.", "warnings": "The optimiser's points go through the program's interface for dynamics, which can warn of a trajectory's energy whenever the search jumps to an unrelated structure. A real change of electronic state at a given structure shows against its single point, and is then listed as a doubt.", "states": "All of these are r²SCAN+rVV10's, unless a key names another method. An atom's number is its place in the cell, and a bonded neighbour is any atom within about 1.3 times the sum of the covalent radii, which at a saddle can be a mere contact. Energies count from the surface before the step, with any arriving gas far away. An imaginary wavenumber is from DFT's curvature along a direction that the optimiser's model gave, so its size is a lower limit. A slab's gap and edges are those of the whole thin slab at its k-points, surface states and underside included, so they aren't the material's own. Where a molecule has no bound empty level, its LUMO is a state of its box. The dipole is the whole cell's, and is positive where its positive end is on top. Lists of vibrations hold the other atoms still, and so can give a smaller imaginary one. Positions are those of the molecule and the atoms that hold it, with the vacuum along +z."}, "known_errors": ["This method's transition states missed our check against measurements: r²SCAN+rVV10 put 18 of 19, mostly of small molecules on silicon and metals, lower against the gas than experiments do, and was off by 0.38 eV on average (76% of their mean size, or 3.7 decades in a rate at 250 °C), and rev-vdW-DF2 by 0.30 eV (59%). A second check judged r²SCAN+rVV10's mean errors by pass marks that we fixed beforehand. Its measurements are mostly of small molecules, and its desorptions mostly of weakly bound ones, near 200 K. The 55 free-energy barriers to desorption from metals were 22% off, mostly too high, which passes, but is no better than guessing one value for all (rev-vdW-DF2 was 30% off, mostly too low, and misses). Without Au and Ag r²SCAN+rVV10's error is 32%, which would miss. The 31 on bare oxides and graphite were 18% off, which passes (rev-vdW-DF2 was 29% off, and misses). The 20 prefactors of desorption were 1.5 decades off, mostly too high, which only just passes, but is no better than guessing one value for all. The 16 free-energy barriers to a first reaction on metals were 26% off, mostly too low, which misses (rev-vdW-DF2 was 26% off, mostly too low, and misses). The 14 free-energy barriers to a layer's decomposition on metals were 51% off, mostly too high, which misses, and is no better than guessing one value for all (rev-vdW-DF2 was 50% off, and misses). The worst was four times too high, in a perfect layer that left its fragments no free site, and 3 more layers gave no value. The 10 chances that a precursor reacts at a collision were 4.2 decades off, too high in 8, which misses, and is no better than guessing one value for all (rev-vdW-DF2 was 4.0 decades off, too high in 8, and misses). About half of those references are our estimates from the dose that saturates a face, whereas the calculation is for its best site. The 12 chances that H₂ or CH₄ reacts at a collision with a metal were 1.6 decades off, too high in 12, which passes (rev-vdW-DF2 was 1.0 decades off, too high in 10, and passes). The 43 full layers' densities were 27% off, which misses. On metals the outcome was right for 42 of 43 molecules that react on heating, and 18 of 27 that leave whole, which misses. Another 5 of its slowest cases hadn't ended. No rate was checked for a precursor of Mo, Ru or Hf, on a native oxide, or for any precursor on a layer.", "In r²SCAN+rVV10, 39 bound states moved by 0.02 eV on average (1% of the binding), and by 0.2 eV at most. The tops of 34 fastest reactions moved by 0.11 eV (11% of the barrier): four were lower by 0.1 to 0.5 eV, and three were higher, the worst by 0.8 and 1.2 eV. Once a slower reaction's top fell by 0.5 eV, which made it the fastest. Both searches share their potentials and their rules for sites, so they can miss the same path.", "Outside the rates, energies are electronic ones, extrapolated to no smearing, with no zero-point, thermal or entropy terms and no spin–orbit coupling. They hold for this slab and coverage, and the slab's size wasn't varied for this case.", "The face is one ideal slab, without steps, defects or impurities other than any that its description names, and it carries one such molecule in each cell.", "These are calculated steps on ideal slabs, and no forecast of whether or where a film grows, even where the methods agree. A rule that we built on such steps called 22 of 50 published cases of selective deposition rightly (44%), where always saying “no selectivity” gets 25.", "The SiO₂ slab isn't in its lowest form. The values here count from the slab as it was prepared, unless they say otherwise."], "doubts": ["This is one patch of 1.5 nm² of one glass, whose sites differ from each other and from other patches'. It has strained small rings, and hollows about 5 Å deep."], "binding": {"value": {"quantity": "adsorption energy, which is negative where it binds. With its sign turned it's the barrier to desorption, if none lies in the way of adsorption", "eV": {"r²SCAN+rVV10": -0.09, "HSE06-D3(BJ)": -0.12, "optB88-vdW": -0.14, "rev-vdW-DF2": -0.1, "ωB97M-V": -0.11}, "agreement": "The slab's 5 methods with dispersion agree on the sign, and span 0.05 eV, about a value near zero."}, "held_by": "no bond or hydrogen bond, going by distances", "shortest_distances_Å": {"its H to the face's O": 2.67}, "states": {"the surface alone": {"bonded_neighbours_Å": {"O38": "Si34 1.63, Si45 1.64", "O63": "Si74 1.63, Si48 1.63"}, "bader_charges_e": {"O38": -1.68, "O63": -1.67}, "gap_eV": {"r²SCAN+rVV10": 3.46, "HSE06-D3(BJ)": 4.7}, "band_edges_from_the_vacuum_eV": {"r²SCAN+rVV10": {"highest_filled": -8.48, "lowest_empty": -5.03}, "HSE06-D3(BJ)": {"highest_filled": -9.44, "lowest_empty": -4.74}}, "dipole_e_Å": -0.6}, "the free molecule": {"bonded_neighbours_Å": {"H107": "H108 0.74", "H108": "H107 0.74"}, "bader_charges_e": {"H107": 0.0, "H108": 0.0}, "homo_lumo_gap_eV": {"r²SCAN+rVV10": 10.91, "HSE06-D3(BJ)": 11.49}}, "the bound molecule": {"bonded_neighbours_Å": {"O38": "Si34 1.63, Si45 1.64", "O63": "Si74 1.63, Si48 1.63", "H107": "H108 0.74", "H108": "H107 0.74"}, "bader_charges_e": {"O38": -1.68, "O63": -1.67, "H107": 0.0, "H108": 0.0, "sum over the atoms from the gas": 0.0}, "gap_eV": {"r²SCAN+rVV10": 3.46, "HSE06-D3(BJ)": 4.71}, "dipole_e_Å": -0.61}}, "vibrations": {"method": "r²SCAN+rVV10, harmonic, with imaginary wavenumbers written as negative", "moving_atoms": "H2", "zero_point_energy_less_the_reactants_eV": 0.05, "wavenumbers_per_cm": [4378, 265, 232, 175, 134, 57]}, "positions_Å": "Si34 2.85 7.02 10.58; O38 4.13 7.04 11.58; Si45 4.98 8.40 11.92; Si48 7.60 2.45 11.99; O63 7.08 2.80 13.49; Si74 7.39 1.88 14.79; H107 5.09 4.72 13.80; H108 4.64 5.21 13.46"}, "reactions": [{"sort": "transfer of its hydrogen to the fragment's F", "equation": "WF₅* + H₂ → WHF₄* + HF", "reacting_bonds": {"where_the_path's_search_began": "at the grafted W, with the molecule's hydrogen going straight to the F", "bonds_to_form": ["H108–F105", "W101–H107"], "bonds_to_break": ["H107–H108"], "bonds_free_to_break_or_stay": ["W101–F105"]}, "outcome": "One saddle was found on the path. The product has a lower form, which a learned potential found and DFT relaxed, and the way to it wasn't calculated.", "values": [{"quantity": "barrier, from the bound molecule to the highest saddle", "eV": {"r²SCAN+rVV10": 1.64, "HSE06-D3(BJ)": 1.7, "optB88-vdW": 1.8, "rev-vdW-DF2": 1.7, "ωB97M-V": 1.76}, "agreement": "The slab's 5 methods with dispersion span 0.16 eV, or 10% of r²SCAN+rVV10's value."}, {"quantity": "energy of the highest saddle, from the reactants apart", "eV": {"r²SCAN+rVV10": 1.55, "HSE06-D3(BJ)": 1.58, "optB88-vdW": 1.65, "rev-vdW-DF2": 1.6, "ωB97M-V": 1.66}, "agreement": "The slab's 5 methods with dispersion agree on the sign, and span 0.11 eV, or 7% of r²SCAN+rVV10's value."}, {"quantity": "reaction energy with all the products on the surface, from the reactants apart", "eV": {"r²SCAN+rVV10": 1.18, "HSE06-D3(BJ)": 1.05, "optB88-vdW": 1.29, "rev-vdW-DF2": 1.24, "ωB97M-V": 1.03}, "agreement": "The slab's 5 methods with dispersion agree on the sign, and span 0.26 eV, or 22% of r²SCAN+rVV10's value."}, {"quantity": "reaction energy with the by-product in the gas, from the reactants apart", "eV": {"r²SCAN+rVV10": 1.51, "HSE06-D3(BJ)": 1.25, "optB88-vdW": 1.54, "rev-vdW-DF2": 1.49, "ωB97M-V": 1.25}, "agreement": "The slab's 5 methods with dispersion agree on the sign, and span 0.29 eV, or 19% of r²SCAN+rVV10's value."}, {"quantity": "the same, with the product in its settled form", "eV": {"r²SCAN+rVV10": 1.37, "HSE06-D3(BJ)": 1.16, "optB88-vdW": 1.46, "rev-vdW-DF2": 1.41, "ωB97M-V": 1.11}, "agreement": "The slab's 5 methods with dispersion agree on the sign, and span 0.35 eV, or 26% of r²SCAN+rVV10's value."}, {"quantity": "desorption energy of the by-product, which includes the surface's relaxation afterwards, with no barrier searched for", "eV": {"r²SCAN+rVV10": 0.33, "HSE06-D3(BJ)": 0.2, "optB88-vdW": 0.26, "rev-vdW-DF2": 0.25, "ωB97M-V": 0.22}, "agreement": "The slab's 5 methods with dispersion agree on the sign, and span 0.13 eV, or 39% of r²SCAN+rVV10's value."}], "states": [{"state": "the path's start", "is": "a minimum", "energy_eV": -0.05, "lengths_Å": {"H108–F105": 2.92, "W101–H107": 4.21, "H107–H108": 0.74, "W101–F105": 1.84}}, {"state": "the saddle", "is": "a saddle", "energy_eV": 1.55, "lengths_Å": {"H108–F105": 1.14, "W101–H107": 1.86, "H107–H108": 1.02, "W101–F105": 2.15}, "angles_deg": {"H107–H108–F105": 145, "W101–F105–H108": 69, "H108–H107–W101": 85, "F105–W101–H107": 61}, "imaginary_wavenumber_per_cm": 679, "bonded_neighbours_Å": {"W101": "O97 1.82, F102 1.85, F104 1.85, F103 1.87, F106 1.91, F105 2.15, H107 1.86, H108 2.04", "F105": "H108 1.14, W101 2.15", "H107": "W101 1.86", "H108": "F105 1.14, W101 2.04"}, "bader_charges_e": {"W101": 3.29, "F105": -0.64, "H107": -0.32, "H108": 0.51}, "gap_eV": {"r²SCAN+rVV10": 3.42, "HSE06-D3(BJ)": 4.67}, "dipole_e_Å": -0.4}, {"state": "the path's end", "is": "a minimum", "energy_eV": 1.18, "lengths_Å": {"H108–F105": 0.97, "W101–H107": 1.69, "H107–H108": 2.3, "W101–F105": 2.38}, "bonded_neighbours_Å": {"W101": "H107 1.69, F104 1.84, F102 1.86, F103 1.89, F106 1.92, F105 2.38, O97 1.85", "F105": "H108 0.97, W101 2.38", "H107": "W101 1.69", "H108": "F105 0.97"}, "bader_charges_e": {"W101": 3.15, "F105": -0.73, "H107": -0.25, "H108": 0.74}, "gap_eV": {"r²SCAN+rVV10": 3.81, "HSE06-D3(BJ)": 4.97}, "dipole_e_Å": -0.67}, {"state": "the surface after the step", "is": "a minimum", "lengths_Å": {"W101–H107": 1.69}, "bonded_neighbours_Å": {"W101": "H107 1.69, O97 1.83, F102 1.83, F104 1.86, F103 1.89, F106 1.90", "H107": "W101 1.69"}, "bader_charges_e": {"W101": 3.15, "H107": -0.24}, "gap_eV": {"r²SCAN+rVV10": 3.54, "HSE06-D3(BJ)": 4.86}, "band_edges_from_the_vacuum_eV": {"r²SCAN+rVV10": {"highest_filled": -8.54, "lowest_empty": -5.0}, "HSE06-D3(BJ)": {"highest_filled": -9.49, "lowest_empty": -4.63}}, "dipole_e_Å": -0.65}, {"state": "the leaving gas", "is": "a molecule of HF", "lengths_Å": {"H108–F105": 0.92}, "bonded_neighbours_Å": {"F105": "H108 0.92", "H108": "F105 0.92"}, "bader_charges_e": {"F105": -0.72, "H108": 0.72}, "homo_lumo_gap_eV": {"r²SCAN+rVV10": 9.73, "HSE06-D3(BJ)": 10.74}}, {"state": "the settled product", "bonded_neighbours_Å": {"W101": "H107 1.68, F103 1.85, F104 1.86, F102 1.88, F106 1.93, O97 1.86, O94 2.32", "H107": "W101 1.68"}, "bader_charges_e": {"W101": 3.15, "H107": -0.22}, "gap_eV": {"r²SCAN+rVV10": 3.6, "HSE06-D3(BJ)": 4.76}, "dipole_e_Å": -0.77}], "vibrations_at_its_top": {"method": "r²SCAN+rVV10, harmonic, with imaginary wavenumbers written as negative", "moving_atoms": "H2F2W", "zero_point_energy_less_the_reactants_eV": 0.14, "wavenumbers_per_cm": [1896, 1881, 1248, 1114, 647, 593, 559, 328, 319, 256, 227, 194, 161, 148, -663]}, "positions_Å": {"the saddle": "W101 7.93 3.09 17.83; F105 6.39 1.71 18.44; H107 8.28 1.27 17.76; H108 7.33 1.16 18.11", "the surface after the step": "O97 7.32 2.85 16.12; W101 7.99 3.54 17.67; F102 6.34 4.27 18.01; F103 9.25 4.94 17.49; F104 8.31 3.79 19.49; F106 9.58 2.56 17.34; H107 7.67 2.03 18.34"}}], "rates": {"about": "Rates are by transition-state theory, from each named method's energies on r²SCAN+rVV10's structures, with a value for each temperature. The spread is the range of the methods' logarithms. rev-vdW-DF2 and optB88-vdW are close kin, so their agreement shows little. Gases are ideal, with their translation, rigid rotation, symmetry number and spin. Calculated vibrations are r²SCAN+rVV10's harmonic ones, of the whole molecule and of the surface's light atoms that it engages. A small imaginary one counts as real, and any under 50 cm⁻¹ is raised to that. Every site is taken to cover 0.2 nm², to match the calculated one, to ignore its neighbours and to trap each molecule that strikes it while it's empty. Desorption follows from that by detailed balance. “At once” marks a constant over kT/h, about 10¹³ s⁻¹, where this theory fails and no spread is given. A reaction's rate is how fast an unreacted site is converted for good, if that were its only reaction. A product can fall back until its by-product leaves, or until a further step uses it up, which is assumed to take a second. Only the time that a site spends unreacted is counted, so a rate can exceed that step's. The rate includes the wait for a molecule, so it can't exceed the collisions, and methods that all reach that limit may still differ on the barrier. Tunnelling, other conformers and a weakly bound molecule's free gliding are left out, so the spread isn't the whole error. These are single steps on an ideal face, and not rates of growth.", "celsius": [150, 250, 350, 450], "gas_pressure_Pa": 10, "log10_collisions_with_a_site_per_second": [5.3, 5.2, 5.2, 5.1], "the_whole_molecule": {"vibrations": "calculated", "entropy_of_adsorption_J_per_mol_K_at_250_C_and_1_bar": -69, "desorption": {"log10_prefactor_per_second_at_250_C": 12.6, "arrhenius_activation_energy_eV_at_250_C": {"rev-vdW-DF2": 0.01, "optB88-vdW": 0.05, "HSE06-D3(BJ)": 0.02, "ωB97M-V": 0.01}, "log10_rate_constant_per_second": {"r²SCAN+rVV10": [12.6, 12.6, 12.6, 12.6], "rev-vdW-DF2": [12.5, 12.5, 12.5, 12.5], "optB88-vdW": [12.0, 12.1, 12.2, 12.2], "HSE06-D3(BJ)": [12.3, 12.3, 12.4, 12.4], "ωB97M-V": [12.4, 12.4, 12.4, 12.4], "spread": [0.6, 0.5, 0.4, 0.4]}}, "log10_share_of_sites_taken_if_it_did_not_react": {"r²SCAN+rVV10": [-7.4, -7.4, -7.4, -7.4], "rev-vdW-DF2": [-7.2, -7.3, -7.3, -7.4], "optB88-vdW": [-6.7, -6.9, -7.0, -7.0], "HSE06-D3(BJ)": [-7.0, -7.1, -7.2, -7.2], "ωB97M-V": [-7.1, -7.2, -7.3, -7.3], "spread": [0.7, 0.5, 0.4, 0.4]}}, "reactions": [{"equation": "WF₅* + H₂ → WHF₄* + HF", "vibrations": "calculated", "over_its_transition_state_from_the_bound_molecule": {"log10_prefactor_per_second_at_250_C": 9.8, "arrhenius_activation_energy_eV_at_250_C": {"r²SCAN+rVV10": 1.63, "rev-vdW-DF2": 1.69, "optB88-vdW": 1.78, "HSE06-D3(BJ)": 1.69, "ωB97M-V": 1.75}, "log10_rate_constant_per_second": {"r²SCAN+rVV10": [-9.6, -5.9, -3.4, -1.6], "rev-vdW-DF2": [-10.3, -6.4, -3.8, -2.0], "optB88-vdW": [-11.5, -7.4, -4.6, -2.6], "HSE06-D3(BJ)": [-10.3, -6.4, -3.8, -2.0], "ωB97M-V": [-11.1, -7.1, -4.4, -2.4], "spread": [1.9, 1.5, 1.2, 1.0]}}, "log10_reverse_rate_constant_per_second": {"r²SCAN+rVV10": [9.6, 10.2, 10.7, 11.0], "rev-vdW-DF2": [9.8, 10.4, 10.8, 11.1], "optB88-vdW": [9.7, 10.3, 10.7, 11.0], "HSE06-D3(BJ)": [7.7, 8.7, 9.4, 9.9], "ωB97M-V": [6.5, 7.8, 8.6, 9.2], "spread": [3.3, 2.6, 2.2, 1.9]}, "desorption_of_its_by_product": "at once", "log10_chance_that_a_colliding_molecule_reacts_before_it_leaves": {"r²SCAN+rVV10": [-22.2, -18.5, -16.0, -14.1], "rev-vdW-DF2": [-22.8, -19.0, -16.4, -14.5], "optB88-vdW": [-23.4, -19.5, -16.8, -14.8], "HSE06-D3(BJ)": [-22.5, -18.8, -16.2, -14.3], "ωB97M-V": [-23.5, -19.5, -16.8, -14.9], "spread": [1.3, 1.0, 0.8, 0.8]}, "log10_rate_per_site_per_second": {"r²SCAN+rVV10": [-17.0, -13.3, -10.8, -9.0], "rev-vdW-DF2": [-17.5, -13.8, -11.2, -9.3], "optB88-vdW": [-18.2, -14.3, -11.6, -9.7], "HSE06-D3(BJ)": [-17.3, -13.6, -11.0, -9.2], "ωB97M-V": [-18.2, -14.3, -11.6, -9.7], "spread": [1.2, 1.0, 0.8, 0.7]}}]}, "notes_on_the_results": {"doubts": ["The fragment is taken as given. By r²SCAN+rVV10 at 250 °C and 10 Pa it forms at 10^-0.7 s⁻¹ for each site."]}, "run_times": ["r²SCAN+rVV10 relaxation, with the learned potential PET-MAD choosing the steps, 6 runs (106 to 108 atoms): 38 to 228 s each on 16 vCPUs (AMD EPYC, Intel Xeon).", "r²SCAN+rVV10 single point, with a search for lower electronic states, 9 runs (106 to 108 atoms): 68 to 156 s each on 16 vCPUs (AMD EPYC, Intel Xeon).", "r²SCAN+rVV10 relaxation of a molecule in the DFT code, with the learned potential PET-MAD choosing the steps, 2 runs (2 atoms): 11 to 24 s each on 8 vCPUs (AMD EPYC, Intel Xeon).", "r²SCAN+rVV10 single point of a molecule in the DFT code, with a search for lower electronic states, 2 runs (2 atoms): 14 to 25 s each on 8 vCPUs (AMD EPYC, Intel Xeon).", "search for the step's paths with the learned potential PET-MAD and D3(BJ) (108 atoms): 1,354 s on 16 vCPUs (Intel Xeon).", "first guesses at the step's saddles with the learned potential PET-MAD and D3(BJ) (108 atoms): 240 s on 16 vCPUs (Intel Xeon).", "searches for saddles and their ends with a learned potential, and not DFT, 3 runs (108 atoms): 13 to 32 s each on one shared H100.", "turning groups about their bonds, with no energies: 2 s on 4 vCPUs (AMD EPYC).", "checks of the proposed structures with the learned potential PET-MAD and D3(BJ) (108 atoms): 331 s on 8 vCPUs (AMD EPYC).", "r²SCAN+rVV10 search for saddles and their ends in the DFT code, with the learned potential PET-MAD choosing the steps (108 atoms): 549 s on 32 vCPUs (AMD EPYC).", "anneals by molecular dynamics, and relaxations with a learned potential, and not DFT (106 atoms): 44 s on one shared H100.", "rev-vdW-DF2 single point, with a search for lower electronic states, 2 runs (106 atoms): 44 to 72 s each on 16 vCPUs (AMD EPYC, Intel Xeon).", "optB88-vdW single point, with a search for lower electronic states, 2 runs (106 atoms): 34 to 65 s each on 16 vCPUs (AMD EPYC, Intel Xeon).", "HSE06-D3(BJ) single point, with a search for lower electronic states, 2 runs (106 atoms): 277 to 397 s each on 16 vCPUs (Intel Xeon).", "ωB97M-V single point, with a search for lower electronic states, 2 runs (106 atoms): 818 to 874 s each on 16 vCPUs (AMD EPYC, Intel Xeon).", "rev-vdW-DF2 single point of a molecule in the DFT code, with a search for lower electronic states, 2 runs (2 atoms): 11 to 23 s each on 8 vCPUs (AMD EPYC, Intel Xeon).", "optB88-vdW single point of a molecule in the DFT code, with a search for lower electronic states, 2 runs (2 atoms): 9 to 11 s each on 8 vCPUs (AMD EPYC).", "HSE06-D3(BJ) single point of a molecule in the DFT code, with a search for lower electronic states, 2 runs (2 atoms): 13 to 27 s each on 8 vCPUs (AMD EPYC, Intel Xeon).", "ωB97M-V single point of a molecule in the DFT code, with a search for lower electronic states, 2 runs (2 atoms): 33 to 64 s each on 8 vCPUs (AMD EPYC, Intel Xeon).", "rev-vdW-DF2 single points on 4 structures in the DFT code, with a search for lower electronic states (108 atoms): 126 s on 16 vCPUs (AMD EPYC).", "optB88-vdW single points on 4 structures in the DFT code, with a search for lower electronic states (108 atoms): 143 s on 16 vCPUs (AMD EPYC).", "HSE06-D3(BJ) single points on 4 structures in the DFT code, with a search for lower electronic states (108 atoms): 706 s on 16 vCPUs (AMD EPYC).", "ωB97M-V single points on 4 structures in the DFT code, with a search for lower electronic states (108 atoms): 4,523 s on 16 vCPUs (Intel Xeon).", "r²SCAN+rVV10 force constants by finite differences in the DFT code, 7 runs (106 to 108 atoms): 130 to 384 s each on 16 vCPUs (AMD EPYC).", "r²SCAN+rVV10 force constants by finite differences in the DFT code, 2 runs (2 atoms): 23 to 38 s each on 8 vCPUs (AMD EPYC)."]}